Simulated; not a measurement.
{"formula": "Sm4GaSbS9", "space_group": "Aea2", "property": "relaxed structure and ground state", "method": {"name": "B3LYP", "program": "our DFT code", "in_general": "The crystal is relaxed with density functional theory in our DFT code, a plane-wave PAW code, using B3LYP, a hybrid functional that was fitted to molecules, with a fifth of exact exchange, with spin. DFT starts from a learned potential's guess (PET-MAD or PET-OMat) where that lies near the starting structure, and from the starting structure too where the guess goes far. A few collinear magnetic orders are tried wherever a moment survives, and the relaxation keeps the starting symmetry unless such an order lowers it. All this is at 0 K, for perfectly ordered crystals, without zero-point energy, spin–orbit coupling, a Hubbard U or long-range dispersion forces. Here r²SCAN relaxes each crystal first and searches its magnetic orders. B3LYP then relaxes it again on a coarser k-mesh, and its energy is corrected to the usual mesh by the change that r²SCAN shows between the two. In HSE06, where we tested it, that leaves an error of about 2 meV per atom in an insulator, and up to 20 in a metal. Where both functionals give a crystal no moments and a gap of over 0.15 eV, and r²SCAN shows that the coarser mesh displaces its structure, that is corrected in the same way.", "caveats": ["Sm's empty 4f level may really lie below the conduction band, and narrow the gap.", "Holding 4f in the core can leave false steps in formation energy against La and Lu, which keep it in the valence. We haven't measured them in B3LYP. A frozen 4f shell overstates the lanthanides' contraction. In our r²SCAN tests against measured cells, insulators' volumes were typically 2% too large with Pr or Nd and 1 to 2% too small with Dy to Tm, against 0.5% too large with Y, La or Lu.", "Our PAW files hold the 4f electrons of Sm in the core, as those of a trivalent ion, so its 4f moments and levels are left out unless a method treats that shell by name."]}, "notes": ["Sm is calculated as trivalent, with its 4f electrons held in the core, so their moment and levels are left out. Its PAW file is pslibrary's, regenerated by Quantum ESPRESSO 7.5's atomic code with an added f projector that was set by agreement with VASP."], "values": {"volume_Å3_per_atom": 24.36, "density_g_per_cm3": 4.91, "band_gap_eV": 3.5, "least_direct_gap_eV": 3.5, "magnetic_order_without_4f_moments": "none"}, "structure": {"cell": {"a": 13.854, "b": 14.41, "c": 14.646}, "sites": [["Sm", "8b", 0.0966, 0.17, 0], ["Sm", "8b", 0.1048, 0.1107, 0.455], ["Sm", "8b", 0.1913, 0.165, 0.7199], ["Sm", "8b", 0.1915, 0.3899, 0.4924], ["Ga", "8b", 0.0881, 0.3944, 0.2263], ["Sb", "8b", 0.1186, 0.426, 0.7686], ["S", "4a", 0, 0, 0.005], ["S", "4a", 0, 0, 0.6373], ["S", "8b", 0.016, 0.1884, 0.8165], ["S", "8b", 0.0728, 0.2555, 0.5741], ["S", "8b", 0.0832, 0.0921, 0.2611], ["S", "8b", 0.1003, 0.4119, 0.9355], ["S", "8b", 0.1848, 0.3018, 0.1335], ["S", "8b", 0.197, 0.4816, 0.3128], ["S", "8b", 0.2463, 0.2309, 0.3894], ["S", "8b", 0.2449, 0.0586, 0.0704]], "relaxed_in": "B3LYP", "starting_structure": "a measured one from the Crystallography Open Database", "before_relaxation": {"space_group": "Aea2", "cell": {"a": 13.64, "b": 13.983, "c": 14.166}, "sites": [["Sm", "8b", 0.101, 0.1722, 0], ["Sm", "8b", 0.1038, 0.1119, 0.4441], ["Sm", "8b", 0.1811, 0.1655, 0.7157], ["Sm", "8b", 0.1855, 0.391, 0.4881], ["Ga", "8b", 0.0925, 0.395, 0.2263], ["Sb", "8b", 0.1131, 0.421, 0.7585], ["S", "4a", 0, 0, 0.0058], ["S", "4a", 0, 0, 0.6374], ["S", "8b", 0.0054, 0.195, 0.8206], ["S", "8b", 0.068, 0.2527, 0.5737], ["S", "8b", 0.0819, 0.0933, 0.2454], ["S", "8b", 0.0998, 0.4109, 0.9306], ["S", "8b", 0.1901, 0.3033, 0.1315], ["S", "8b", 0.1982, 0.4878, 0.3125], ["S", "8b", 0.2464, 0.2344, 0.3826], ["S", "8b", 0.2498, 0.0571, 0.0682]]}}, "measured": ["Measured at an unlisted temperature: a = 13.640 Å, b = 13.983 Å and c = 14.166 Å (Chen et al., Journal of the American Chemical Society, 2011; COD 4105840). The relaxed volume is 8.2% larger. In the measured cell, the relaxed fractional coordinates put every atom within 0.21 Å of its measured place."], "notes_on_the_results": {"notes": ["Relaxed Sm₄GaSbS₉: space group Aea2, 60 atoms in the primitive cell, 24.36 Å³ per atom, 4.91 g/cm³", "Neighbours: Sm1 has 7 S (6 at 2.79 to 2.99 and 1 at 3.61 Å) [2 more S at 3.99 to 4.10 Å]. Sm2 has 7 S (6 at 2.76 to 2.88 and 1 at 3.43 Å) [2 more S at 3.91 to 3.92 Å]. Sm3 has 8 S (7 at 2.79 to 3.35 and 1 at 3.76 Å). Sm4 has 7 S at 2.79 to 3.10 Å. Ga has 4 S at 2.29 to 2.35 Å [GaS₄ tetrahedron, angles 105 to 114°]. Sb has 4 S at 2.45 to 2.81 Å [SbS₄, all to one side, with angles of 83 to 164°]. S1 has 4 Sm (2 at 2.79 and 2 at 3.10 Å). S2 has 2 Ga at 2.35 Å (113° apart) and 4 Sm (2 at 3.43 and 2 at 3.76 Å). S3 has 1 Ga at 2.29 Å and 2 Sm at 2.83 and 2.92 Å. S4 and S9 have 4 Sm at 2.76 to 2.99 Å. S5 has 2 Sb at 2.45 and 2.81 Å and 2 Sm at 2.87 and 3.35 Å. S6 has 1 Sb at 2.47 Å and 4 Sm (3 at 2.87 to 3.02 and 1 at 3.61 Å). S7 has 1 Ga at 2.33 Å and 3 Sm (1 at 2.90, 1 at 2.97 and 1 at 2.99 Å). S8 has 1 Ga at 2.34 Å, 1 Sb at 2.75 Å and 2 Sm at 2.94 and 2.97 Å. S10 has 4 Sm (2 at 2.79, 1 at 2.80 and 1 at 2.81 Å). The shortest Sm–Sb distance is 3.82 Å, Ga–Ga 3.90 Å, Sb–Sb 3.92 Å and Sm–Ga 3.97 Å.", "Elemental Sb couldn't be calculated in B3LYP, so there is no formation energy.", "Holding 4f in the core can leave false steps in formation energy against La and Lu, which keep it in the valence. We haven't measured them in B3LYP. A frozen 4f shell overstates the lanthanides' contraction. In our r²SCAN tests against measured cells, insulators' volumes were typically 2% too large with Pr or Nd and 1 to 2% too small with Dy to Tm, against 0.5% too large with Y, La or Lu. Sm's empty 4f level may really lie below the conduction band, and narrow the gap.", "Magnetism: no moments. Sm's 4f moment is left out, since its 4f electrons are held in the core.", "r²SCAN had relaxed the crystal to 23.04 Å³ per atom.", "Band gap (B3LYP): 3.50 eV, direct, at the zone-boundary point k = (0, 0, 1). The conduction bands are as low at Γ, to within 0.01 eV. On this structure r²SCAN's gap is 2.54 eV, and direct. Here k is in the reciprocal axes of the conventional cell."]}, "run_times": {"this_calculation": ["The learned potential PET-OMat, first guess at the structure, which DFT may not use (60 atoms): 10 s on 4 vCPUs (AMD EPYC).", "Our DFT code, r²SCAN single point, 3 runs (60 atoms): from 43 s (32 k-points) to 50 s (8 k-points, spin-polarised) on 16 vCPUs, summing to 2.4 min.", "Our DFT code, r²SCAN single point (60 atoms, 4 k-points): 22 s on 4 vCPUs (AMD EPYC).", "Our DFT code, r²SCAN relaxation (60 atoms, 8 k-points, 7 steps): 64 s on 16 vCPUs (AMD EPYC).", "Our DFT code, B3LYP relaxation (60 atoms, 4 k-points, 11 steps): 73 min on 32 vCPUs (Intel Xeon).", "Our DFT code, r²SCAN single point with band energies, 2 runs (60 atoms, 8 k-points): 40 s (bands at 15 k-points) and 78 s (bands at 26 k-points) on 16 vCPUs (AMD EPYC).", "Our DFT code, B3LYP single point (60 atoms, 4 k-points): 4.2 min on 32 vCPUs (AMD EPYC).", "Together these used 43 vCPU-hours."]}}